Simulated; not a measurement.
{"formula": "Ba2LaTi2O7", "space_group": "I4/mmm", "property": "a calculation that gave no result", "of": {"calculation": "magnetocrystalline anisotropy", "settings": {"functional": "r2SCAN", "self-consistent": false}}, "method": {"name": "magnetocrystalline anisotropy, for the crystal as relaxed in r²SCAN+U (U = 1.4 eV on Ti)", "program": "dft"}, "notes": ["The remaining notes are on the crystal's structure and ground state.", "r²SCAN+U can choose the wrong magnetic order, or give one to a crystal that really has none.", "A U can give moments to a compound with one d electron that really has none, as it does the metal SrVO₃, and VO₂, whose ions really pair."], "caution": "The crystal's structure or ground state is in some doubt; see the notes after the results.", "structure": {"cell": {"a": 4.008, "c": 21.002}, "sites": [["Ba", "4e", 0, 0, 0.182], ["La", "2a", 0, 0, 0], ["Ti", "4e", 0, 0, 0.4063], ["O", "2b", 0, 0, 0.5], ["O", "4e", 0, 0, 0.3129], ["O", "8g", 0, 0.5, 0.0869]], "relaxed_in": "r²SCAN+U (U = 1.4 eV on Ti)", "starting_structure": "a calculated one, made by putting other elements into a structure from the Materials Project or the Crystallography Open Database and relaxing it with the learned potential PET-OMat"}, "ground_state": {"method": "r²SCAN+U", "program": "dft", "energy_above_hull_meV_per_atom": 8, "magnetic_order": "antiferromagnetic"}, "notes_on_the_results": {"notes": ["The anisotropy is not settled, since the spins' response to spin–orbit coupling could not be solved.", "The remaining notes are on the crystal's structure and ground state.", "In its magnetic order, a distortion strains the crystal by up to 0.4%, which is averaged out in the structure that is given.", "The ground state's Fermi level lies about 0.8 eV above a gap of about 2.6 eV, with 2 electrons between them for every 24 atoms.", "The crystal comes out as a metal with its U, which suits insulators: a U favours moments, and an order of charges or orbitals that would open a gap can be missed."]}, "run_times": {"this_calculation": ["r²SCAN single point with force-theorem magnetic anisotropy, stopped by an error (24 atoms, 150 k-points, spin-polarised): 95 s on 16 vCPUs (AMD EPYC)."]}}